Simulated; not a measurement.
{"formula": "Sr2CeThAs4", "space_group": "P2/m", "property": "band gap", "method": {"name": "HSE06, without phonons or spin–orbit coupling, but for the values that name the coupling", "program": "dft", "known_error": "In our three tests on gaps that end in an empty f level, HSE06 without spin–orbit coupling lay 0 to 1.1 eV above the measured optical gap."}, "notes": ["The change that spin–orbit coupling makes to the gap is from HSE06 made self-consistent with it.", "Coordinates of k are in the reciprocal axes of the conventional cell.", "The remaining notes are on the crystal's structure and ground state.", "r²SCAN leaves the 4f electron of trivalent Ce at the Fermi level, which can make an insulator a metal. A partly filled 4f shell has several states in r²SCAN, and a calculation can end in one that is up to 0.1 eV per atom above the lowest."], "caution": "The crystal's structure or ground state is in some doubt; see the notes after the results.", "values": {"band_gap_eV": 0.9, "gap_type": "indirect, but nearly direct", "valence_top_at": "Γ", "conduction_bottom_at": "zone-boundary point k = (0.5, 0.5, −0.5)", "least_direct_gap_eV": 0.91, "least_direct_gap_at": "Γ", "band_gap_with_spin_orbit_eV": 0.8, "least_direct_gap_with_spin_orbit_eV": 0.82}, "structure": {"cell": {"a": 7.491, "b": 4.327, "c": 7.547, "beta": 109.34}, "sites": [["Sr", "1a", 0, 0, 0], ["Sr", "1e", 0.5, 0.5, 0], ["Ce", "1f", 0, 0.5, 0.5], ["Th", "1g", 0.5, 0, 0.5], ["As", "2m", 0.2374, 0, 0.7226], ["As", "2n", 0.2548, 0.5, 0.2742]], "relaxed_in": "r²SCAN+rVV10", "starting_structure": "a calculated one from the Alexandria database"}, "ground_state": {"method": "r²SCAN+rVV10", "program": "dft", "energy_above_hull_meV_per_atom": 1, "band_gap_eV": 0.64, "band_gap_with_spin_orbit_eV": 0.53, "magnetic_order": "none"}, "notes_on_the_results": {"notes": ["The remaining notes are on the crystal's structure and ground state.", "Its Ce comes out tetravalent, with no moment, which is doubtful in a compound without N, O, F or Cl: in our tests Ce was trivalent in all 30 such compounds that had a gap and a measured structure, though most of their formulas ask for that. So the real crystal, if it exists, may have moments on Ce, and then a narrower gap or none, whatever the method's usual error."]}, "run_times": {"this_property": ["HSE06 single point with band energies (8 atoms, 72 k-points, bands at 6 k-points): 1.9 min on 16 vCPUs (AMD EPYC).", "HSE06 single point (8 atoms, 16 k-points): 40 s on 16 vCPUs (Intel Xeon).", "HSE06+SOC single point (8 atoms, 16 k-points): 4.9 min on 16 vCPUs (Intel Xeon).", "Together these used 2.0 vCPU-hours."]}}